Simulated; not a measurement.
{"formula": "Ba2BiAlTe5", "space_group": "Cmc2_1", "property": "Bader charges", "method": {"name": "r²SCAN+rVV10, with Bader's analysis of the density", "program": "our DFT code", "known_error": "In our tests on over 100 crystals, our DFT code's and VASP's mean charges of an element differed by 0.01 e in the median, and by about 0.3 e at most, in perchlorates, where our DFT code's match a calculation with all the electrons."}, "notes": ["Sites are numbered by element in the order of the structure's list, and are given only where an element's atoms differ by 0.05 e or more.", "A Bader charge is not an oxidation state: in a salt it's usually smaller, and in an alloy it also counts how the atoms share the space.", "Our own script averages the atoms' charges, and gives any maximum of the density on a bond between two like atoms of a non-metal or metalloid to those atoms.", "The values leave out spin–orbit coupling.", "The remaining notes are on the crystal's structure and ground state.", "Without spin–orbit coupling, the gap in r²SCAN+rVV10 of a compound of Pb, Bi or Po can be far wider than the real one, as it is in PbTe and Bi₂Te₃.", "With spin–orbit coupling a gap in r²SCAN+rVV10 is usually too narrow, so it needn't be nearer the real one than the gap without."], "values": {"mean_charges_e": {"Ba": 1.41, "Bi": 0.86, "Al": 1.93, "Te": -1.12}, "charges_of_unlike_sites_e": {"Te1": -1.24, "Te2": -0.89, "Te3": -1.11, "Te4": -1.03, "Te5": -1.35}, "mean_basin_volumes_Å3": {"Ba": 28.5, "Bi": 26.7, "Al": 9.1, "Te": 46.2}}, "structure": {"cell": {"a": 4.511, "b": 20.168, "c": 14.237}, "sites": [["Ba", "4a", 0, 0.116, 0], ["Ba", "4a", 0, 0.1259, 0.3605], ["Bi", "4a", 0, 0.2054, 0.6578], ["Al", "4a", 0, 0.4413, 0.264], ["Te", "4a", 0, 0.0365, 0.6617], ["Te", "4a", 0, 0.2899, 0.011], ["Te", "4a", 0, 0.3148, 0.3172], ["Te", "4a", 0, 0.352, 0.679], ["Te", "4a", 0, 0.5041, 0.4219]], "relaxed_in": "r²SCAN+rVV10", "starting_structure": "a calculated one from the Alexandria database"}, "ground_state": {"method": "r²SCAN+rVV10", "program": "our DFT code", "energy_above_hull_meV_per_atom": 0, "magnetic_order": "none"}, "run_times": {"this_property": ["Our DFT code, r²SCAN+rVV10 single point with Bader charges (18 atoms, 81 k-points): 22 s on 16 vCPUs (AMD EPYC)."]}}